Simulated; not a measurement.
{"formula": "SrWO4", "space_group": "P4/nbm", "property": "relaxed structure and formation energy", "method": {"name": "r²SCAN", "program": "dft", "known_error": "On oxides and halides in our tests, it missed measured formation enthalpies by 0.07 eV per atom and volumes by 1% on average. Its competing phases and elements may have used one too. Put on one zero, their energies agreed within 0.13 meV per atom in nine of ten, but about one magnetic run in fifty ended in another state."}, "notes": ["The values with spin–orbit coupling rest on a further run, with no atom moved. All the others leave it out.", "The hull is built from a list of measured and predicted phases of these elements, in the same method. Most of those were relaxed by a learned potential and then loosely by DFT, which in a few left the potential's cell as it was.", "In our tests the cohesive energies of 22 transition metals missed by 0.4 eV per atom on average, and a compound carries its elements' errors in proportion.", "The formation energy is relative to fcc Sr (ferromagnetic in r²SCAN, unlike the real metal; the moments lower that metal by about 8 meV per Sr atom), bcc W and O₂ molecules.", "In a wide-gap oxide of Ti, V, Nb, Ta, Mo or W, the gap in r²SCAN is typically 0 to 15% below the measured edge of absorption, by our tests."], "caution": "Some of these results are doubtful; see the notes after them.", "values": {"formation_energy_eV_per_atom": -2.844, "energy_above_hull_meV_per_atom": 46, "cohesive_energy_eV_per_atom": 6.37, "band_gap_eV": 4.29, "gap_is_direct": true, "least_direct_gap_eV": 4.29, "density_g_per_cm3": 6.38, "volume_Å3_per_atom": 14.56, "magnetic_order": "none", "formation_energy_with_spin_orbit_eV_per_atom": -2.836, "band_gap_with_spin_orbit_eV": 4.26, "least_direct_gap_with_spin_orbit_eV": 4.26, "dimensions_of_bonding": 3, "is_polar": false, "nearest_neighbours_Å": {"W–O": 1.79, "Sr–O": 2.6}, "neighbours": {"Sr": "8 O at 2.60 Å [SrO₈ square antiprism]", "W": "4 O at 1.79 Å [WO₄ tetrahedron, angles 102 to 113°]", "O": "1 W at 1.79 Å and 2 Sr at 2.60 Å"}, "shortest_distances_of_other_pairs_Å": {"Sr–W": 3.88}, "lowest_mixture_of_other_formulas": [{"formula": "Sr7W4O19", "space_group": "C2/m", "share_of_atoms": 0.714, "formation_energy_eV_per_atom": -2.95, "structure_is_from": "the Materials Project"}, {"formula": "WO3", "space_group": "Pbcn", "share_of_atoms": 0.286, "formation_energy_eV_per_atom": -2.313, "structure_is_from": "the Materials Project"}], "energy_above_that_mixture_meV_per_atom": -76}, "measured": ["Measured on SrWO4 (scheelite, I41/a): density 6.354 g/cm³.", "Measured on SrWO4 (scheelite, I41/a): density 6.35 g/cm³ (calculated from X-ray cell).", "Measured on SrWO4 (I41/a): formation enthalpy -393 kcal/mol, or -2.84 eV/atom (298 K).", "Measured on SrWO4 (I41/a): formation enthalpy -2.832 eV/atom (298 K, Barin's thermochemical tables).", "Measured on SrWO4 (I41/a): formation enthalpy -393 kcal/mol (298 K)."], "structure": {"origin_choice": 2, "cell": {"a": 5.864, "c": 5.079}, "sites": [["Sr", "2a", 0.25, 0.25, 0], ["W", "2d", 0.75, 0.25, 0.5], ["O", "8m", 0.0825, 0.9175, 0.2777]], "relaxed_in": "r²SCAN", "before_relaxation": {"source": "a guess, made by putting other elements into another crystal's structure, and relaxing or resizing it with learned potentials", "space_group": "P2/c", "cell": {"a": 5.377, "b": 5.793, "c": 5.379, "beta": 93.87}, "sites": [["Sr", "2e", 0, 0.2336, 0.25], ["W", "2f", 0.5, 0.6841, 0.25], ["O", "4g", 0.2833, 0.1167, 0.6097], ["O", "4g", 0.287, 0.4329, 0.9844]]}}, "notes_on_the_results": {"notes": ["DFT reaches this structure both by itself and after a learned potential has taken the relaxation's first steps. Its relaxation looked for no distortion of lower symmetry, except any that an order of spins or orbitals brings. A separate calculation of its harmonic phonons, in the same method, gave an imaginary mode. That may mean that the crystal would distort at 0 K. These values are for the structure as given.", "The crystal's relaxation began in space group P2/c with 12 atoms in the primitive cell, and ended within 0.03 Å of the higher symmetry of space group P4/nbm.", "Through its 8 O, Sr shares edges with 4 Sr, and corners with 8 W. Through its 4 O, W shares corners with 8 Sr.", "The crystal lies 46 meV per atom above another structure of this formula, one from the Materials Project in space group I4_1/a. That structure has a formation energy of −2.890 eV per atom and 14.6 Å³ per atom, and is listed with 12 atoms in its primitive cell. On its own mesh of k-points, that structure's gap is 5.0 eV in r²SCAN. The Materials Project or the COD lists a sample in that space group.", "No moments survive from a start with parallel spins.", "The band gap is direct, at Γ."]}, "run_times": {"relaxation_and_ground_state": ["The learned potential PET-MAD, first guess at the structure, which DFT may not use (12 atoms): 10 s on 4 vCPUs (Intel Xeon).", "r²SCAN single point, 4 runs (12 atoms): from 6 s (36 k-points) to 13 s (54 k-points, spin-polarised) on 4 vCPUs (AMD EPYC), summing to 41 s.", "r²SCAN relaxation, 4 runs (12 atoms): from 7 s (36 k-points, 2 steps) to 13 s (36 k-points, 8 steps) on 4 vCPUs (AMD EPYC), summing to 46 s.", "r²SCAN single point with band energies, 2 runs (12 atoms, 48 k-points): 9 s (bands at 7 k-points) and 13 s (bands at 42 k-points) on 4 vCPUs (AMD EPYC).", "r²SCAN+SOC single point with band energies (12 atoms, 36 k-points, bands at 10 k-points): 15 s on 4 vCPUs (AMD EPYC).", "Together these used 8.9 vCPU-minutes."]}}